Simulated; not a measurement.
{"formula": "AgHg2InTe4", "space_group": "I-42m", "property": "vacancy", "of": {"defect": "In vacancy", "charge": 0}, "method": {"name": "r²SCAN+rVV10 supercell, relaxed in a fixed cell", "program": "dft", "known_error": "In 25 pure metals the vacancy's energy was 0.3 eV from the measured one on average and up to 1.1 eV off, and five vacancies other than O's in compounds with a gap were 0.2 to 1.1 eV too low; no alloy or metallic compound was checked, and of magnetic compounds only two oxides, whose O vacancies were 0.3 and 0.9 eV too high."}, "notes": ["It is in a supercell of 48 atoms that repeats every 12.1 Å.", "In the compound the chemical potential of In is at most its element's, and wherever it is lower, the vacancy costs less by as much.", "This functional tends to spread holes that may really be localised, with a distortion and a deep level, and no starting structure was made to localise a single one.", "Only the neutral defect was calculated, though in a crystal with a gap a charged one may cost less.", "The values leave out spin–orbit coupling.", "The remaining notes are on the crystal's structure and ground state.", "r²SCAN+rVV10 puts Cu's and Ag's filled d levels too high, so such a compound's gap is typically 0.6 to 1.1 eV too narrow, and can close."], "caution": "Some of these results are doubtful; see the notes after them.", "structure": {"cell": {"a": 6.5, "c": 12.903}, "sites": [["Ag", "2a", 0, 0, 0], ["Hg", "4d", 0, 0.5, 0.25], ["In", "2b", 0, 0, 0.5], ["Te", "8i", 0.2475, 0.2475, 0.1223]], "relaxed_in": "r²SCAN+rVV10", "starting_structure": "a calculated one, made by putting other elements into a structure from the Materials Project or the Crystallography Open Database and relaxing it with the learned potential PET-OMat"}, "values": {"formation_energy_with_its_atom_put_in_its_element_eV": 2.25, "the_same_with_no_atom_moved_eV": 3.36, "element_as": "fcc In (space group Fm-3m)", "change_of_net_moment_muB": null}, "ground_state": {"method": "r²SCAN+rVV10", "program": "dft", "energy_above_hull_meV_per_atom": 1, "magnetic_order": "none"}, "notes_on_the_results": {"notes": ["Relaxing moves the nearest atoms: 4 Te by 0.38 Å inwards.", "It has no moment in this cell, where both spins share an odd number of electrons equally, though a lone vacancy would have at least one unpaired. The crystal's gap in r²SCAN+rVV10 is 0.05 eV, and the vacancy leaves 3.0 holes in the valence band or near it. Electrons or holes crowd the band of so small a cell, and an estimate of that, 0.49 eV, has been taken off the energy. Even so, the vacancy's energy can lie 0.5 eV from a lone one's.", "A learned potential (PET-OMat) gave DFT its first guess. It also pushed the atoms around this vacancy to look for other minima, and the lowest that it reached in that way led DFT to a higher form. From the undistorted crystal, DFT reached the same energy. Three further starting structures for DFT had a new bond between two of the vacancy's anions, or one anion moved into the empty site. Those gave no clearly lower form. Also relaxed: the same site from a pushed guess, 0.38 eV higher (its largest move is Te's 0.92 Å and its shortest new contact is Te–Te at 2.83 Å); the same site from a starting structure with bonded anions, 0.49 eV higher (its largest move is Te's 0.90 Å and its shortest new contact is Te–Te at 2.82 Å). A hybrid might put the form with bonded anions lowest, since a functional without exact exchange favours holes that are spread out. HSE with 34.5% exact exchange and spin–orbit coupling puts the Te–Te pair of CdTe's Cd vacancy 0.52 eV under the tetrahedral form (Kavanagh et al., arXiv:2103.00984)."]}, "run_times": {"this_property": ["The learned potential PET-OMat, relaxations of a supercell with a vacancy (47 atoms, 1 defect position): 24 s on 16 vCPUs (AMD EPYC).", "r²SCAN+rVV10 relaxation in a fixed cell, 7 runs (12 k-points): from 66 s (48 atoms, 5 steps) to 2.6 min (47 atoms, 13 steps) on 16 vCPUs (AMD EPYC), summing to 13 min.", "r²SCAN+rVV10 single point, 16 runs (47 atoms): from 65 s (12 k-points) to 3.8 min (96 k-points) on 16 vCPUs (AMD EPYC), summing to 31 min.", "r²SCAN+rVV10 single point (8 atoms, 576 k-points): 63 s on 16 vCPUs (AMD EPYC).", "r²SCAN+rVV10 single point (8 atoms, 72 k-points): 19 s on 4 vCPUs (AMD EPYC).", "Together these used 12 vCPU-hours.", "Its runs, timed or not, include those on the perfect crystal, but not any shared ones behind its element's energy."]}}